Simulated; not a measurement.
{"formula": "YCo2Al3", "space_group": "P6/mmm", "property": "relaxed structure and formation energy", "method": {"name": "r²SCAN", "program": "dft", "known_error": "On magnetic metals in our tests, it missed measured formation enthalpies by 0.08 eV per atom and volumes by 2% on average. Its competing phases and elements may have used any of our builds. Put on one zero, their energies agreed within 0.13 meV per atom in nine of ten, but about one magnetic run in fifty ended in another state."}, "notes": ["A learned potential took the relaxation's first steps, and DFT finished it. No distortion of lower symmetry was looked for, except any that an order of spins or orbitals brings, so the crystal may be unstable against one.", "The hull is built from a list of measured and predicted phases of these elements, in the same method. Most of those were relaxed by a learned potential and then loosely by DFT, which in a few left the potential's cell as it was.", "In our tests the cohesive energies of 22 transition metals missed by 0.4 eV per atom on average, and a compound carries its elements' errors in proportion.", "The states at the Fermi level are averaged over about 0.1 eV.", "A label such as Y1 counts that element's sites, in the structure's order.", "The formation energy is relative to hcp Y (ferromagnetic in r²SCAN, unlike the real metal; the moments lower that metal by about 40 meV per Y atom), ferromagnetic fcc Co (lower in r²SCAN than its usual form) and fcc Al.", "Our list of phases has no other structure of this formula, so none was compared.", "r²SCAN puts the magnetic metals Cr, Fe and Co too low in energy beside many of their compounds, so one that has been made can seem unstable, most of all where that element is among its competing phases. In our tests, the formation energies of CoSb, Co₂P, Zr₂Co, HfCo₂, FeGe, FeSi and Cr₃Si lay about 0.1 to 0.2 eV per atom above measured ones, but those of Pt's alloys with Cr or Fe (CrPt₃, FePt, FePt₃ and Fe₃Pt) lay about as far below.", "r²SCAN can give a metal moments that are too large, or that the real one lacks, and can choose the wrong order."], "caution": "Some of these results are doubtful; see the notes after them.", "structure": {"cell": {"a": 9.028, "c": 4.002}, "sites": [["Y", "1a", 0, 0, 0], ["Y", "2d", "1/3", "2/3", 0.5], ["Co", "6l", 0.1802, 0.3604, 0], ["Al", "3f", 0.5, 0, 0], ["Al", "6k", 0.2953, 0, 0.5]], "relaxed_in": "r²SCAN", "before_relaxation": {"source": "a guess, made by putting other elements into another crystal's structure, and relaxing or resizing it with learned potentials", "space_group": "P6/mmm", "cell": {"a": 9.01, "c": 3.986}, "sites": [["Y", "1a", 0, 0, 0], ["Y", "2d", "1/3", "2/3", 0.5], ["Co", "6l", 0.1803, 0.3606, 0], ["Al", "3f", 0.5, 0, 0], ["Al", "6k", 0.2938, 0, 0.5]]}}, "values": {"formation_energy_eV_per_atom": -0.462, "energy_above_hull_meV_per_atom": 56, "cohesive_energy_eV_per_atom": 4.52, "band_gap_eV": 0.0, "states_at_fermi_level_per_eV_per_atom": 0.51, "unenhanced_sommerfeld_coefficient_mJ_per_K2_per_mol_of_atoms": 1.2, "density_g_per_cm3": 5.07, "volume_Å3_per_atom": 15.69, "magnetic_order": "antiferromagnetic", "kind_of_order_is_decided_in_this_method": false, "net_moment_μB_per_formula_unit": 0.0, "dimensions_of_bonding": 3, "is_polar": false, "nearest_neighbours_Å": {"Co–Al": 2.46, "Y–Co": 2.82}, "neighbours": {"Y1": "6 Co at 2.82 Å and 12 Al at 3.33 Å", "Y2": "6 Co at 3.12 Å and 12 Al (6 at 3.19 and 6 at 3.29 Å)", "Co": "6 Al (4 at 2.46 and 2 at 2.51 Å), 2 Co at 2.82 Å and 3 Y (1 at 2.82 and 2 at 3.12 Å)", "Al1": "4 Co at 2.51 Å, 4 Al at 2.72 Å and 4 Y at 3.29 Å", "Al2": "4 Co at 2.46 Å, 4 Al (2 at 2.67 and 2 at 2.72 Å) and 4 Y (2 at 3.19 and 2 at 3.33 Å)"}, "lowest_mixture_of_other_formulas": [{"formula": "CoAl", "space_group": "Pm-3m", "share_of_atoms": 0.667, "formation_energy_eV_per_atom": -0.537, "structure_is_from": "the Materials Project"}, {"formula": "YAl", "space_group": "Pbcm", "share_of_atoms": 0.333, "formation_energy_eV_per_atom": -0.479, "structure_is_by_analogy": true}], "energy_above_that_mixture_meV_per_atom": 56}, "notes_on_the_results": {"notes": ["The relaxed crystal is itself among the listed phases, one built by analogy with a form of YNi₂Al₃.", "The magnetic order is undecided, since the lowest states are too close to rank with confidence."]}, "run_times": {"relaxation_and_ground_state": ["The learned potential PET-OMat, first guess at the structure, which DFT may not use (18 atoms): 8 s on 4 vCPUs (Intel Xeon).", "r²SCAN single point, 2 runs (18 atoms): 15 s (250 k-points, light settings) and 28 s (54 k-points, spin-polarised) on 4 vCPUs (AMD EPYC).", "r²SCAN single point, 16 runs (spin-polarised): from 10 s (18 atoms, 360 k-points, light settings) to 1.9 min (36 atoms, 324 k-points) on 16 vCPUs (AMD EPYC), summing to 10 min.", "r²SCAN relaxation, 4 runs (spin-polarised): from 24 s (18 atoms, 160 k-points, 5 steps) to 44 s (36 atoms, 72 k-points, 5 steps) on 16 vCPUs (AMD EPYC), summing to 2.3 min.", "r²SCAN single point, 5 runs (spin-polarised, light settings): from 44 s (36 atoms, 5×5×5 k-mesh) to 4.5 min (18 atoms, 250 k-points) on 16 vCPUs (AMD EPYC), summing to 9.7 min.", "r²SCAN single point with band energies (36 atoms, 324 k-points, bands at 95 k-points, spin-polarised): 2.7 min on 16 vCPUs (AMD EPYC).", "Together these used 6.8 vCPU-hours."]}}